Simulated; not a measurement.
{"formula": "MgCoFeO4", "space_group": "P4_122", "property": "magnetic ground state among collinear orders", "method": {"name": "r²SCAN+U (U = 2.3 eV on Co and 2.5 eV on Fe)", "program": "dft", "known_error": "On oxides and halides with a U in our tests, it told rightly whether a magnet has a net moment or is an antiferromagnet in 158 of 184, missed measured ordered moments by 0.3 μB on average, and gave an order to 10 of 11 that really have none. Its competing phases and elements may have used any of our builds. Put on one zero, their energies agreed within 0.13 meV per atom in nine of ten, but about one magnetic run in fifty ended in another state."}, "notes": ["The moments are spins alone, and a site's is that within a sphere whose radius is about 0.4 of its atom's shortest bond.", "A label such as O1 counts that element's sites, in the structure's order.", "In our tests on oxides, the gap in r²SCAN with a U missed measured ones by 0.5 eV on average, and was about as often too wide as too narrow."], "caution": "Some of these results are doubtful; see the notes after them.", "values": {"magnetic_order": "antiferromagnetic", "kind_of_order_is_decided_in_this_method": true, "net_moment_μB_per_formula_unit": 0.0, "site_moments_μB": {"Fe": [4.01, -4.01], "O1": [0.1, -0.1], "O2": [0.19, -0.19]}, "list_of_orders": [{"order": "the ground state's order (spins opposed in none of the Fe–Fe pairs at 2.97 Å and all at 5.01 Å)", "energy_meV_per_magnetic_atom": -4.3}, {"order": "parallel spins", "energy_meV_per_magnetic_atom": 0}, {"order": "spins opposed in half of the Fe–Fe pairs at 2.97 Å and none at 5.01 Å", "energy_meV_per_magnetic_atom": 2.0}, {"order": "spins opposed in all of the Fe–Fe pairs at 2.97 Å and all at 5.01 Å", "energy_meV_per_magnetic_atom": 2.5}]}, "structure": {"cell": {"a": 5.863, "c": 8.256}, "sites": [["Mg", "4c", 0.2473, 0.2473, 0.375], ["Co", "4a", 0, 0.2434, 0], ["Fe", "4b", 0.5, 0.2425, 0], ["O", "8d", 0.0192, 0.2391, 0.7672], ["O", "8d", 0.24, 0.4721, 0.9948]], "relaxed_in": "r²SCAN+U (U = 2.3 eV on Co and 2.5 eV on Fe)", "starting_structure": "a calculated one from the Open Quantum Materials Database"}, "ground_state": {"method": "r²SCAN+U", "program": "dft", "energy_above_hull_meV_per_atom": 34}, "notes_on_the_results": {"notes": ["By their coarse meshes of k-points, the list's energies can be several meV off.", "Spins are parallel out to 2.97 Å, and opposed in all of the Fe–Fe pairs at 5.01 Å and in all at 5.05 Å. The spins form (110) layers 2.1 Å apart, two up and two down.", "This is the lowest state found from 13 collinear starts. The list's distances and energies, per Fe, are from rougher runs with fewer k-points, on the structure relaxed from parallel spins. With the two compared states relaxed and with the full k-points, this state lies 5.0 meV per Fe below parallel spins. The list leaves out further states."]}}